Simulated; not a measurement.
{"formula": "RbLaW2O8", "space_group": "C2/m", "property": "relaxed structure and formation energy", "method": {"name": "r²SCAN", "program": "dft", "known_error": "On oxides and halides in our tests, it missed measured formation enthalpies by 0.07 eV per atom and volumes by 1% on average. Its competing phases and elements may have used any of our builds. Put on one zero, their energies agreed within 0.13 meV per atom in nine of ten, but about one magnetic run in fifty ended in another state."}, "notes": ["A learned potential took the relaxation's first steps, and DFT finished it. No distortion of lower symmetry was looked for, except any that an order of spins or orbitals brings, so the crystal may be unstable against one.", "The values with spin–orbit coupling rest on a further run, with no atom moved. All the others leave it out.", "The hull is built from a list of measured and predicted phases of these elements, in the same method. Most of those were relaxed by a learned potential and then loosely by DFT, which in a few left the potential's cell as it was.", "In our tests the cohesive energies of 22 transition metals missed by 0.4 eV per atom on average, and a compound carries its elements' errors in proportion.", "A label such as W1 counts that element's sites, in the structure's order.", "The formation energy is relative to bcc Rb, double hcp La, bcc W and O₂ molecules.", "In a wide-gap oxide of Ti, V, Nb, Ta, Mo or W, the gap in r²SCAN is typically 0 to 15% below the measured edge of absorption, by our tests."], "structure": {"cell": {"a": 10.39, "b": 10.941, "c": 7.682, "beta": 126.03}, "sites": [["Rb", "4i", 0.1853, 0, 0.5322], ["La", "4g", 0, 0.1973, 0], ["W", "4h", 0, 0.3369, 0.5], ["W", "4i", 0.3024, 0, 0.0672], ["O", "4i", 0.0836, 0, 0.9084], ["O", "4i", 0.4859, 0, 0.6547], ["O", "8j", 0.0438, 0.2389, 0.3571], ["O", "8j", 0.1667, 0.3745, 0.0519], ["O", "8j", 0.2154, 0.3743, 0.7307]], "relaxed_in": "r²SCAN", "before_relaxation": {"source": "a measured one from the Crystallography Open Database", "space_group": "C2/m", "cell": {"a": 10.43, "b": 10.93, "c": 7.69, "beta": 126.5}, "sites": [["Rb", "4i", 0.1854, 0, 0.5321], ["La", "4g", 0, 0.1964, 0], ["W", "4h", 0, 0.3376, 0.5], ["W", "4i", 0.3008, 0, 0.064], ["O", "4i", 0.077, 0, 0.9], ["O", "4i", 0.485, 0, 0.653], ["O", "8j", 0.051, 0.243, 0.362], ["O", "8j", 0.168, 0.373, 0.051], ["O", "8j", 0.217, 0.37, 0.728]]}}, "values": {"formation_energy_eV_per_atom": -2.765, "energy_above_hull_meV_per_atom": 0, "cohesive_energy_eV_per_atom": 6.38, "band_gap_eV": 4.12, "gap_is_direct": false, "least_direct_gap_eV": 4.16, "density_g_per_cm3": 6.77, "volume_Å3_per_atom": 14.71, "magnetic_order": "none", "formation_energy_with_spin_orbit_eV_per_atom": -2.755, "band_gap_with_spin_orbit_eV": 4.04, "least_direct_gap_with_spin_orbit_eV": 4.09, "dimensions_of_bonding": 3, "is_polar": false, "nearest_neighbours_Å": {"W–O": 1.77, "La–O": 2.47, "Rb–O": 2.68}, "neighbours": {"Rb": "8 O at 2.68 to 3.08 Å [1 more O at 3.61 Å]", "La": "8 O (2 at 2.47, 4 at 2.54 and 2 at 2.57 Å)", "W1": "6 O (2 at 1.77, 2 at 1.91 and 2 at 2.20 Å) [WO₆ octahedron, uneven bonds, angles 71 to 106°]", "W2": "6 O at 1.78 to 2.16 Å [WO₆ octahedron, uneven bonds, angles 75 to 101°]", "O1": "1 W at 1.84 Å, 2 La at 2.57 Å and 1 Rb at 2.85 Å", "O2": "3 W (1 at 1.97 and 2 at 2.20 Å) and 1 Rb at 2.68 Å", "O3 and O4": "1 W at 1.77 to 1.78 Å, 1 La at 2.47 to 2.54 Å and 1 Rb at 2.91 to 2.95 Å", "O5": "2 W at 1.91 and 2.16 Å (105° apart), 1 La at 2.54 Å and 1 Rb at 3.08 Å"}, "shortest_distances_of_other_pairs_Å": {"W–W": 3.23, "Rb–W": 3.53, "Rb–Rb": 3.58, "La–W": 3.59, "Rb–La": 3.98}, "lowest_mixture_of_other_formulas": [{"formula": "La2W2O9", "space_group": "P2_1/c", "share_of_atoms": 0.542, "formation_energy_eV_per_atom": -3.036, "structure_is_by_analogy": true}, {"formula": "Rb2W2O7", "space_group": "P2_1/c", "share_of_atoms": 0.458, "formation_energy_eV_per_atom": -2.39, "structure_is_from": "the Materials Project"}], "energy_above_that_mixture_meV_per_atom": -25}, "measured": ["Measured at an unlisted temperature: a = 10.430 Å, b = 10.930 Å, c = 7.690 Å and β = 126.50° (Клевцов et al., Kristallografiya 21, 106, 1976; COD 1542129). The relaxed volume is 0.2% larger. In the measured cell, the relaxed fractional coordinates put every atom within 0.08 Å of its measured place.", "Measured: volume 14.68 Å³/atom (diffraction)."], "notes_on_the_results": {"notes": ["Through its 8 O, La shares edges with 1 La and 2 W, and corners with 6 W. Through its 6 O, W1 shares edges with 3 W, and corners with 4 La. Through its 6 O, W2 shares edges with 2 La and 2 W, and corners with 2 La. That count leaves out Rb.", "The La₂W₂O₉ in the mixture lies 4 meV per atom below a measured form, which is in space group P-1 (COD 1507758).", "Another structure of this formula, one built by analogy with a form of RbNdW₂O₈, in space group C2/c, lies 2 meV per atom below the crystal, which counts as a tie, and its volume is about 2% smaller.", "The relaxed crystal is itself among the listed phases, one from the Materials Project, and the Materials Project or the COD lists a sample in its space group.", "No moments survive from a start with parallel spins.", "The band gap is indirect, from a point near k = (0, 0.6, 0) to the zone-boundary point k = (0.5, 0.5, 0). The least direct gap lies at a point near k = (0, 0.47, 0). Here k is in the reciprocal axes of the conventional cell."]}, "run_times": {"relaxation_and_ground_state": ["r²SCAN single point, 2 runs (24 atoms): 13 s (24 k-points) and 18 s (3×3×3 k-mesh, spin-polarised) on 4 vCPUs (AMD EPYC).", "r²SCAN single point (24 atoms, 120 k-points): 8 s on 16 vCPUs (AMD EPYC).", "r²SCAN relaxation (24 atoms, 3×3×3 k-mesh, 5 steps): 8 s on 16 vCPUs (AMD EPYC).", "r²SCAN single point with band energies, 3 runs (24 atoms, 3×3×3 k-mesh): from 10 s (bands at 30 k-points) to 15 s (bands at 78 k-points) on 16 vCPUs (AMD EPYC), summing to 38 s.", "r²SCAN+SOC single point with band energies (24 atoms, 24 k-points, bands at 13 k-points): 21 s on 16 vCPUs (AMD EPYC).", "Together these used 22 vCPU-minutes."]}}